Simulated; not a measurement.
{"formula": "LiBC2O4F2", "space_group": "Cmcm", "property": "band gap under pressure", "method": {"name": "r²SCAN, from cells of slightly less and more volume with the shape and atoms relaxed, at 0 K", "program": "dft", "known_error": "In our tests of r²SCAN on nine mostly stiff crystals without moments, the gap's dE/d ln V was on average 1.0 eV from the measured one and its dE/dP 7 meV per GPa, though a soft crystal's error per GPa can be many times that."}, "notes": ["The remaining notes are on the crystal's structure and ground state.", "The gap in r²SCAN is typically 20 to 30% too narrow, by our tests."], "caution": "Some of these results are doubtful; see the notes after them.", "values": {"gap_slope_with_pressure_meV_per_GPa": -54.5, "gap_slope_with_log_volume_eV": 0.96, "least_direct_gap_slope_with_log_volume_eV": 0.67, "hydrostatic_bulk_modulus_GPa": 17.6}, "structure": {"cell": {"a": 6.287, "b": 11.427, "c": 6.286}, "sites": [["Li", "4c", 0, 0.0303, 0.25], ["B", "4c", 0, 0.5988, 0.25], ["C", "8f", 0, 0.2117, 0.6286], ["O", "8f", 0, 0.1224, 0.5241], ["O", "8f", 0, 0.3191, 0.5613], ["F", "8g", 0.1803, 0.5309, 0.25]], "relaxed_in": "r²SCAN", "starting_structure": "a calculated one from the Materials Project"}, "ground_state": {"method": "r²SCAN", "program": "dft", "energy_above_hull_meV_per_atom": 82, "band_gap_eV": 4.21, "magnetic_order": "none"}, "notes_on_the_results": {"notes": ["With 2% less and more volume (steps of 0.02 in ln V), and the shape and atoms relaxed, the pressure changes by +0.38 and −0.32 GPa, which is a bulk modulus of 17.6 GPa. Each 1% of volume changes a by 0.22%, b by 0.34% and c by 0.44%.", "The r²SCAN gap changes by −20 meV when squeezed and by +19 meV when stretched, so dE/d ln V is 0.96 eV and dE/dP is −54.5 meV per GPa.", "The least direct gap changes by −14 meV when squeezed and by +13 meV when stretched, so its dE/d ln V is 0.67 eV and its dE/dP is −38.2 meV per GPa.", "A slope of under 1 eV in the volume is within the method's error, so even its sign is unsure."]}, "run_times": {"this_property": ["r²SCAN relaxation in a fixed cell, 8 runs (20 atoms, 180 k-points): from 7 s (1 step) to 15 s (6 steps) on 16 vCPUs (AMD EPYC), summing to 89 s.", "r²SCAN single point with band energies, 3 runs (20 atoms, bands at 40 k-points): from 14 s (48 k-points) to 16 s (36 k-points) on 4 vCPUs (AMD EPYC), summing to 45 s.", "Together these used 27 vCPU-minutes."]}}